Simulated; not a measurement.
{"series": "Exchange of hydroxide, oxide or water for H₂O₂, to give M(IV) with 1 × peroxide, at a net charge of +2", "what_changes": "the element M", "about": "These values are gathered from the members' own records, and the series may have further members that aren't given here. A pair of members is compared in the methods that have both. The methods disagree on it if two put it in opposite orders, each by more than any stated margin, and it's otherwise too close to tell if one is within that margin. Signs are counted likewise. A percentage is null where the mean size is within the margin. Agreement between methods doesn't show that they're right.", "quantities": [{"quantity": "log₁₀ K of exchange, with 12 outer waters", "methods_and_checks": ["Single points in def2-TZVPD and SMD water, with any CCSD(T) in a local approximation (DLPNO) and near its basis limit, on B3LYP-D4's structures and vibrations of the lowest forms that a learned potential proposed, at 25 °C. Any CCSD(T) has ωB97M-V's outer waters. All methods share their arrangements, which scatter by about 6 kJ/mol a solute, so small differences between members may be chance. We found too few measured constants of this sort to check it. As a rough guide, this is the check of our binding constants. Against 553 binding constants that were measured, or follow from measured constants, ωB97M-V's values with 12 outer waters were 2.5 powers of ten off on average (50% of their mean size), with a mean error of +1.8."], "members": [{"member": "Zr", "note": "[Zr(OH)₂(H₂O)₆]²⁺ + H₂O₂ ⇌ [Zr(O₂)(H₂O)₆]²⁺ + 2 H₂O.", "ωB97M-V": 4.3, "PBE0-D3(BJ)": 8.1, "r²SCAN-D4": 6.7, "CCSD(T)": 9.1}, {"member": "Ru", "note": "[RuO(H₂O)₅]²⁺ + H₂O₂ ⇌ [Ru(HO₂)(OH)(H₂O)₄]²⁺ + H₂O.", "ωB97M-V": 3.3, "PBE0-D3(BJ)": 6.4, "r²SCAN-D4": 9.2}, {"member": "Hf", "note": "[Hf(OH)₂(H₂O)₆]²⁺ + H₂O₂ ⇌ [Hf(HO₂)(OH)(H₂O)₅]²⁺ + 2 H₂O.", "ωB97M-V": 4.6, "PBE0-D3(BJ)": 6.0, "r²SCAN-D4": 5.2, "CCSD(T)": 6.0}], "agreement": {"margin": 0.5, "all methods": {"on_each_member's_sign": {"agree": 3, "disagree": 0}, "on_each_pair's_order": {"agree": 0, "disagree": 2, "too_close_to_tell": 1}}, "PBE0-D3(BJ) against ωB97M-V": {"on_each_member's_sign": {"agree": 3, "disagree": 0}, "on_each_pair's_order": {"agree": 1, "disagree": 0, "too_close_to_tell": 2}, "mean_difference": 2.77, "mean_absolute_difference_as_percent_of_the_mean_size": 68.0, "mean_absolute_difference_in_changes_between_members_as_percent_of_their_mean_size": 184.6}, "r²SCAN-D4 against ωB97M-V": {"on_each_member's_sign": {"agree": 3, "disagree": 0}, "on_each_pair's_order": {"agree": 0, "disagree": 2, "too_close_to_tell": 1}, "mean_difference": 2.97, "mean_absolute_difference_as_percent_of_the_mean_size": 73.0, "mean_absolute_difference_in_changes_between_members_as_percent_of_their_mean_size": 407.7}, "CCSD(T) against ωB97M-V": {"on_each_member's_sign": {"agree": 2, "disagree": 0}, "on_each_pair's_order": {"agree": 0, "disagree": 0, "too_close_to_tell": 1}, "mean_difference": 3.1, "mean_absolute_difference_as_percent_of_the_mean_size": 69.7, "mean_absolute_difference_in_changes_between_members_as_percent_of_their_mean_size": null}}}, {"quantity": "log₁₀ K of exchange, with no outer waters", "methods_and_checks": ["Single points in def2-TZVPD and SMD water, with any CCSD(T) in a local approximation (DLPNO) and near its basis limit, on B3LYP-D4's structures and vibrations of the lowest forms that a learned potential proposed, at 25 °C. Each species' form was chosen by ωB97M-V, allowing for outer waters, and so needn't be its lowest without them, or in another method. We found too few measured constants of this sort to check it. As a rough guide, this is the check of our binding constants. Against 553 binding constants that were measured, or follow from measured constants, ωB97M-V's values with no outer waters were 9.3 powers of ten off on average (185% of their mean size), with a mean error of +9.3."], "members": [{"member": "Zr", "note": "[Zr(OH)₂(H₂O)₆]²⁺ + H₂O₂ ⇌ [Zr(O₂)(H₂O)₆]²⁺ + 2 H₂O.", "ωB97M-V": 5.5, "PBE0-D3(BJ)": 6.6, "r²SCAN-D4": 6.7, "LC-ωPBE-D3(BJ)": 6.1, "CCSD(T)": 10.3}, {"member": "Ru", "note": "[RuO(H₂O)₅]²⁺ + H₂O₂ ⇌ [Ru(HO₂)(OH)(H₂O)₄]²⁺ + H₂O.", "ωB97M-V": 1.5, "PBE0-D3(BJ)": 4.0, "r²SCAN-D4": 7.6, "LC-ωPBE-D3(BJ)": 1.9}, {"member": "Hf", "note": "[Hf(OH)₂(H₂O)₆]²⁺ + H₂O₂ ⇌ [Hf(HO₂)(OH)(H₂O)₅]²⁺ + 2 H₂O.", "ωB97M-V": 3.9, "PBE0-D3(BJ)": 4.7, "r²SCAN-D4": 4.6, "LC-ωPBE-D3(BJ)": 4.4, "CCSD(T)": 5.3}], "agreement": {"margin": 0.5, "all methods": {"on_each_member's_sign": {"agree": 3, "disagree": 0}, "on_each_pair's_order": {"agree": 1, "disagree": 2}}, "PBE0-D3(BJ) against ωB97M-V": {"on_each_member's_sign": {"agree": 3, "disagree": 0}, "on_each_pair's_order": {"agree": 3, "disagree": 0}, "mean_difference": 1.47, "mean_absolute_difference_as_percent_of_the_mean_size": 40.4, "mean_absolute_difference_in_changes_between_members_as_percent_of_their_mean_size": 42.5}, "r²SCAN-D4 against ωB97M-V": {"on_each_member's_sign": {"agree": 3, "disagree": 0}, "on_each_pair's_order": {"agree": 1, "disagree": 2}, "mean_difference": 2.67, "mean_absolute_difference_as_percent_of_the_mean_size": 73.4, "mean_absolute_difference_in_changes_between_members_as_percent_of_their_mean_size": 135.0}, "LC-ωPBE-D3(BJ) against ωB97M-V": {"on_each_member's_sign": {"agree": 3, "disagree": 0}, "on_each_pair's_order": {"agree": 3, "disagree": 0}, "mean_difference": 0.5, "mean_absolute_difference_as_percent_of_the_mean_size": 13.8, "mean_absolute_difference_in_changes_between_members_as_percent_of_their_mean_size": 5.0}, "CCSD(T) against ωB97M-V": {"on_each_member's_sign": {"agree": 2, "disagree": 0}, "on_each_pair's_order": {"agree": 1, "disagree": 0}, "mean_difference": 3.1, "mean_absolute_difference_as_percent_of_the_mean_size": 66.0, "mean_absolute_difference_in_changes_between_members_as_percent_of_their_mean_size": 212.5}}}, {"quantity": "the product's shortest bond from the centre to that ligand, in Å", "methods_and_checks": ["B3LYP-D4 in C-PCM water, with no outer waters. Each species' form was chosen by ωB97M-V, allowing for outer waters, and so needn't be its lowest without them, or in another method."], "members": [{"member": "Zr", "note": "In [Zr(O₂)(H₂O)₆]²⁺.", "B3LYP-D4": 2.006}, {"member": "Ru", "note": "In [Ru(HO₂)(OH)(H₂O)₄]²⁺.", "B3LYP-D4": 1.889}, {"member": "Hf", "note": "In [Hf(HO₂)(OH)(H₂O)₅]²⁺.", "B3LYP-D4": 2.087}]}]}